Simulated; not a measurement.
{"formula": "Fe2Ni3Pt3", "space_group": "Pmmm", "property": "Bader charges", "method": {"name": "r²SCAN, with Bader's analysis of the density", "program": "our DFT code", "known_error": "In our tests on over 100 crystals, our DFT code's and VASP's mean charges of an element differed by 0.01 e in the median, and by about 0.3 e at most, in perchlorates, where our DFT code's match a calculation with all the electrons."}, "notes": ["Sites are numbered by element in the order of the structure's list, and are given only where an element's atoms differ by 0.05 e or more.", "A Bader charge is not an oxidation state: in a salt it's usually smaller, and in an alloy it also counts how the atoms share the space.", "Our own script averages the atoms' charges, and gives any maximum of the density on a bond between two like atoms of a non-metal or metalloid to those atoms.", "Electrons between the atoms, as in an electride, count as an atom's unless the density has a maximum there.", "The values leave out spin–orbit coupling.", "The remaining notes are on the crystal's structure and ground state.", "r²SCAN puts the magnetic metals Cr, Fe and Co too low in energy beside many of their compounds, so one that has been made can seem unstable, most of all where that element is among its competing phases.", "r²SCAN can give a metal moments that are too large, or that the real one lacks, and can choose the wrong order."], "structure": {"cell": {"a": 3.643, "b": 3.767, "c": 7.525}, "sites": [["Fe", "2q", 0, 0, 0.2399], ["Ni", "1b", 0.5, 0, 0], ["Ni", "1e", 0, 0.5, 0], ["Ni", "1g", 0, 0.5, 0.5], ["Pt", "1d", 0.5, 0, 0.5], ["Pt", "2t", 0.5, 0.5, 0.2403]], "relaxed_in": "r²SCAN", "starting_structure": "a calculated one from the Alexandria database"}, "values": {"mean_charges_e": {"Fe": 0.83, "Ni": 0.16, "Pt": -0.71}, "charges_of_unlike_sites_e": {"Ni1": 0.07, "Ni2": 0.12, "Ni3": 0.29, "Pt1": -0.61, "Pt2": -0.77}, "mean_basin_volumes_Å3": {"Fe": 9.8, "Ni": 10.7, "Pt": 17.2}}, "ground_state": {"method": "r²SCAN", "program": "our DFT code", "energy_above_hull_meV_per_atom": 8, "magnetic_order": "ferromagnetic"}, "run_times": {"this_property": ["Our DFT code, r²SCAN single point with Bader charges (8 atoms, 880 k-points, spin-polarised): 46 s on 16 vCPUs (AMD EPYC)."]}}